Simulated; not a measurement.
{"formula": "(NH4)2NaAlF6", "space_group": "Fm-3m", "property": "electronic permittivity and Born charges", "method": {"name": "HSE06 perturbation theory, with the ions held, on the structure from r²SCAN", "program": "dft", "known_error": "In our tests of HSE06 on 19 crystals without moments, the electronic permittivity was typically 2% from the measured one, and at worst 35% too low, but no tested crystal was molecular or hydrogen-bonded."}, "notes": ["The indices and the reflectance, at normal incidence, hold well below the gap and above the vibrations, and the polarisability is by Clausius and Mossotti's relation.", "Tensors have x along a and y in the plane of a and b, and a Born tensor is that of the atom at its site's listed position, with a row for each direction of the field.", "The remaining notes are on the crystal's structure and ground state.", "The gap in r²SCAN is typically 20 to 30% too narrow, by our tests."], "caution": "Some of these results are doubtful; see the notes after them.", "structure": {"cell": {"a": 8.364}, "sites": [["Na", "4a", 0, 0, 0], ["Al", "4b", 0.5, 0.5, 0.5], ["N", "8c", 0.25, 0.25, 0.25], ["H", "32f", 0.3204, 0.3204, 0.3204], ["F", "24e", 0.2832, 0, 0]], "relaxed_in": "r²SCAN", "starting_structure": "a measured one from the Crystallography Open Database"}, "values": {"electronic_permittivity": 1.98, "refractive_index": 1.41, "principal_refractive_indices": [1.407, 1.407, 1.407], "birefringence": 0.0, "reflectance_below_the_gap": 0.029, "electronic_polarisability_Å3_per_formula_unit": 8.6, "electronic_permittivity_tensor": [[1.98, 0, 0], [0, 1.98, 0], [0, 0, 1.98]], "born_charges_e": [{"site": "Na", "mean": 1.12}, {"site": "Al", "mean": 2.74}, {"site": "N", "mean": -0.53}, {"site": "H", "mean": 0.45, "tensor": [[0.45, 0.12, 0.12], [0.12, 0.45, 0.12], [0.12, 0.12, 0.45]]}, {"site": "F", "mean": -1.07, "tensor": [[-1.22, 0, 0], [0, -1.0, 0], [0, 0, -1.0]]}]}, "ground_state": {"method": "r²SCAN", "program": "dft", "energy_above_hull_meV_per_atom": 0, "magnetic_order": "none"}, "notes_on_the_results": {"notes": ["The structure's stability wasn't tested in HSE06. In r²SCAN a vibration at Γ is imaginary, at 318i cm⁻¹."]}, "run_times": {"this_property": ["HSE06 single point (18 atoms, 16 k-points): 5 s on 16 vCPUs (AMD EPYC).", "HSE06 DFPT permittivity and Born charges with their ground state (18 atoms, 16 k-points, further k-points of its own for the field's response): 16 s on 16 vCPUs (AMD EPYC).", "Together these used 5.6 vCPU-minutes."]}}